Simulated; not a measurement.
{"formula": "CsRb2CrF6", "space_group": "P-1", "property": "effective masses", "method": {"name": "r²SCAN+U without spin–orbit coupling or phonons, as the bare bands' conductivity masses, averaged over each edge's carriers at 300 K", "program": "The DFT code and BoltzTraP2 26.3.1"}, "notes": ["A carrier's mass is the harmonic mean over directions.", "The distance to the next band is the least at one k-point, among the states within 0.1 eV of the edge.", "A density-of-states mass is that of one band with both spins which would hold as many carriers.", "The moments are held in their order, which a real crystal may have lost at 300 K. Another order, even of nearly the same energy, can halve or double a heavy mass.", "Values are capped at 50 mₑ. A heavier mass is only rough, and the interpolation's noise can make it far too light.", "These masses can depend strongly on the U, and with the same U two codes differed by a quarter in one of our tests. Real carriers in such a crystal may hop as small polarons, which are left out.", "Coordinates of k are in the reciprocal axes of the conventional cell.", "The remaining notes are on the crystal's structure and ground state.", "In our tests on five chlorides and bromides, the gap in r²SCAN with a U was up to 1.5 eV too narrow. We have tested no fluoride, whose gap may be several eV too narrow.", "r²SCAN+U can choose the wrong magnetic order, or give one to a crystal that really has none."], "caution": "Some of these results are doubtful; see the notes after them.", "structure": {"cell": {"a": 6.204, "b": 6.449, "c": 6.498, "alpha": 63.48, "beta": 62.9, "gamma": 62.19}, "sites": [["Cs", "1a", 0, 0, 0], ["Rb", "2i", 0.2467, 0.2593, 0.2716], ["Cr", "1h", 0.5, 0.5, 0.5], ["F", "2i", 0.2257, 0.366, 0.6572], ["F", "2i", 0.2696, 0.7893, 0.6016], ["F", "2i", 0.4121, 0.6505, 0.2052]], "relaxed_in": "r²SCAN+U (U = 1 eV on Cr)", "starting_structure": "a calculated one from the Alexandria database"}, "values": {"electron_mass_mₑ": 7.2, "electron_masses_by_direction_mₑ": {"at 2° from [1−1−1]": 4.8, "at 19° from [01−1]": 8.1, "at 18° from a": 11}, "electron_density_of_states_mass_mₑ": 5.1, "effective_density_of_conduction_states_at_300_K_per_cm3": 2.9e+20, "conduction_bottom_at": "zone-boundary point k = (0.5, 0.5, 0)", "distance_to_the_next_conduction_band_of_its_spin_eV": 0.0, "distance_to_the_conduction_bottom_of_the_other_spin_eV": 0.62, "hole_mass_mₑ": "over 50", "hole_masses_by_direction_mₑ": {"at 3° from [101]": "over 50", "at 28° from [1−1−1]": "over 50", "at 19° from [01−1]": "over 50"}, "hole_density_of_states_mass_mₑ": 26, "effective_density_of_valence_states_at_300_K_per_cm3": 3.3e+21, "valence_top_at": "zone-boundary point k = (0.5, 0.5, 0.5)", "distance_to_the_next_valence_band_of_its_spin_eV": 0.0, "distance_to_the_valence_top_of_the_other_spin_eV": 2.19}, "ground_state": {"method": "r²SCAN+U", "program": "dft", "energy_above_hull_meV_per_atom": 36, "magnetic_order": "ferromagnetic", "kind_of_order_is_decided_in_this_method": false}, "notes_on_the_results": {"notes": ["Holes, whose edge lies at the zone-boundary point k = (0.5, 0.5, 0.5): 52 mₑ at 3° from [101], 93 at 28° from [1−1−1] and 120 at 19° from [01−1], with a harmonic mean of 79. Their density-of-states mass, that of one band with both spins which would hold as many carriers as all their valleys do, is 26.1 mₑ. At the edge's own wavevector, the next band of its spin lies 0.02 eV lower. Among the states within 0.1 eV of the edge, that vertical distance falls to zero. The other spin's edge lies about 2.19 eV lower.", "The remaining notes are on the crystal's structure and ground state.", "The magnetic order is undecided, since the lowest states are too close to rank with confidence.", "The gap depends on the order: in r²SCAN+U and on the same k-points, another state, with opposed spins and no net moment, has a gap that is 0.09 eV wider."], "on_the_method": {"known_error": "We have no test on magnets or on bands as narrow as its electrons' and holes', whose masses depend strongly on the functional and the U, and whose real carriers often hop as small polarons."}}, "run_times": {"this_property": ["r²SCAN+U single point with band energies, 4 runs (10 atoms, 6×6×6 k-mesh, spin-polarised): from 13 s (bands at 303 k-points) to 47 s (bands at 148 k-points) on 16 vCPUs, summing to 2.3 min.", "BoltzTraP2, band interpolation and Boltzmann transport (10 atoms, 5 bands, 411 irreducible k-points): 7 s on 4 vCPUs (AMD EPYC).", "Together these used 37 vCPU-minutes."]}}